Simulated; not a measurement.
{"formula": "Fr2LiAl3F12", "space_group": "R-3m", "property": "band gap", "method": {"name": "HSE06, without phonons or spin–orbit coupling, but for the values that name the coupling", "program": "dft"}, "notes": ["The change that spin–orbit coupling makes to the gap is from HSE06 made self-consistent with it.", "Coordinates of k are in the reciprocal axes of the conventional cell.", "The remaining notes are on the crystal's structure and ground state.", "Nearly all the compounds of Fr from which the hull is built are copies of like elements' compounds, so a missing competing phase is likelier than usual."], "values": {"band_gap_eV": 9.27, "gap_type": "direct", "valence_top_at": "Γ", "conduction_bottom_at": "Γ", "least_direct_gap_eV": 9.27, "band_gap_with_spin_orbit_eV": 8.95, "least_direct_gap_with_spin_orbit_eV": 8.95}, "structure": {"cell": {"a": 6.999, "c": 17.678}, "sites": [["Fr", "6c", 0, 0, 0.3733], ["Li", "3a", 0, 0, 0], ["Al", "9d", 0.5, 0, 0.5], ["F", "18h", 0.1249, 0.8751, 0.1821], ["F", "18h", 0.1375, 0.8625, 0.9306]], "relaxed_in": "r²SCAN", "starting_structure": "a guess, made by putting other elements into another crystal's structure, with its cell estimated from like compounds, by learned potentials and a fit to DFT's volumes"}, "ground_state": {"method": "r²SCAN", "program": "dft", "energy_above_hull_meV_per_atom": 0, "band_gap_eV": 8.02, "band_gap_with_spin_orbit_eV": 7.89, "magnetic_order": "none"}, "notes_on_the_results": {"notes": ["The valence bands are as high at a point near k = (0, 0.33, 0.67), to within 0.01 eV."], "on_the_method": {"known_error": "In our tests on 19 halides to which it gave over 6 eV, HSE06 was 2 eV narrower than the measured gap on average."}}, "run_times": {"this_property": ["HSE06 single point with band energies, 2 runs (18 atoms): 14 s (16 k-points, bands at 1 k-point) and 16 s (3×3×3 k-mesh, bands at 5 k-points) on 16 vCPUs (AMD EPYC).", "HSE06+SOC single point with band energies (18 atoms, 16 k-points, bands at 1 k-point): 2.5 min on 32 vCPUs (AMD EPYC).", "Together these used 88 vCPU-minutes."]}}